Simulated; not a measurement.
{"formula": "La2Cu4AuSn3", "space_group": "P-4m2", "property": "relaxed structure and formation energy", "method": {"name": "r²SCAN", "program": "dft", "known_error": "On alloys and other crystals with few anions or none in our tests, it missed measured formation enthalpies by 0.05 eV per atom and volumes by 1.5% on average. Its competing phases and elements may have used any of our builds. Put on one zero, their energies agreed within 0.13 meV per atom in nine of ten, but about one magnetic run in fifty ended in another state."}, "notes": ["A learned potential took the relaxation's first steps, and DFT finished it. No distortion of lower symmetry was looked for, except any that an order of spins or orbitals brings, so the crystal may be unstable against one.", "The values with spin–orbit coupling rest on a further run, with no atom moved. All the others leave it out.", "The hull is built from a list of measured and predicted phases of these elements, in the same method. Most of those were relaxed by a learned potential and then loosely by DFT, which in a few left the potential's cell as it was.", "In our tests the cohesive energies of 22 transition metals missed by 0.4 eV per atom on average, and a compound carries its elements' errors in proportion.", "The states at the Fermi level are averaged over about 0.1 eV.", "A label such as Cu1 counts that element's sites, in the structure's order.", "The formation energy is relative to double hcp La, fcc Cu, fcc Au and grey Sn.", "Our list of phases has no other structure of this formula, so none was compared.", "r²SCAN puts grey tin, the reference for Sn, about 0.1 eV per atom too far below white tin, the metal (against the real difference in Mehl et al., arXiv:2010.07168). So a metal's formation energy can be about 0.1 eV too high for each Sn atom, as our fit to measured intermetallics also finds, with a wide scatter. That changes its energy above the hull only where elemental Sn is a competing phase."], "values": {"formation_energy_eV_per_atom": -0.498, "energy_above_hull_meV_per_atom": 39, "cohesive_energy_eV_per_atom": 4.16, "band_gap_eV": 0.0, "states_at_fermi_level_per_eV_per_atom": 0.44, "unenhanced_sommerfeld_coefficient_mJ_per_K2_per_mol_of_atoms": 1.04, "density_g_per_cm3": 8.62, "volume_Å3_per_atom": 20.91, "magnetic_order": "none", "formation_energy_with_spin_orbit_eV_per_atom": -0.5, "band_gap_with_spin_orbit_eV": 0.0, "states_at_fermi_level_with_spin_orbit_per_eV_per_atom": 0.44, "dimensions_of_bonding": 3, "is_polar": false, "nearest_neighbours_Å": {"Cu–Sn": 2.53, "Cu–Au": 2.6, "La–Cu": 3.38}, "neighbours": {"La": "8 Cu (4 at 3.38 and 4 at 3.45 Å), 6 Sn (4 at 3.39 and 2 at 3.47 Å) and 2 Au at 3.47 Å [1 more Sn at 3.87 Å]", "Cu1 and Cu2": "4 Sn at 2.62 Å, 4 Cu at 3.18 Å and 4 La at 3.38 Å", "Cu3": "3 Sn (1 at 2.53 and 2 at 2.60 Å), 2 Au at 2.60 Å and 4 La at 3.45 Å", "Au": "4 Cu at 2.60 Å, 4 Sn at 3.18 Å and 4 La at 3.47 Å [distorted cuboctahedron]", "Sn1": "4 Cu at 2.60 Å, 4 Au at 3.18 Å and 4 La at 3.47 Å [distorted cuboctahedron]", "Sn2": "5 Cu (1 at 2.53 and 4 at 2.62 Å) and 4 La at 3.39 Å [1 more La at 3.87 Å]"}, "lowest_mixture_of_other_formulas": [{"formula": "LaCu2Sn2", "space_group": "P4/nmm", "share_of_atoms": 0.5, "formation_energy_eV_per_atom": -0.501, "structure_is_from": "the Materials Project"}, {"formula": "LaAuSn", "space_group": "P6_3mc", "share_of_atoms": 0.3, "formation_energy_eV_per_atom": -0.956, "structure_is_from": "the Materials Project"}, {"formula": "Cu", "share_of_atoms": 0.2}], "energy_above_that_mixture_meV_per_atom": 39}, "structure": {"cell": {"a": 4.492, "c": 10.364}, "sites": [["La", "2g", 0, 0.5, 0.2442], ["Cu", "1a", 0, 0, 0], ["Cu", "1b", 0.5, 0.5, 0], ["Cu", "2g", 0, 0.5, 0.6261], ["Au", "1c", 0.5, 0.5, 0.5], ["Sn", "1d", 0, 0, 0.5], ["Sn", "2g", 0, 0.5, 0.8707]], "relaxed_in": "r²SCAN", "before_relaxation": {"source": "a calculated one from the Alexandria database", "space_group": "P-4m2", "cell": {"a": 4.538, "c": 10.368}, "sites": [["La", "2g", 0, 0.5, 0.2439], ["Cu", "1a", 0, 0, 0], ["Cu", "1b", 0.5, 0.5, 0], ["Cu", "2g", 0, 0.5, 0.6258], ["Au", "1c", 0.5, 0.5, 0.5], ["Sn", "1d", 0, 0, 0.5], ["Sn", "2g", 0, 0.5, 0.8708]]}}, "notes_on_the_results": {"notes": ["No lower state came from starting with parallel or opposed spins."]}, "run_times": {"relaxation_and_ground_state": ["The learned potential PET-MAD, first guess at the structure, which DFT may not use (10 atoms): 12 s on 4 vCPUs (Intel Xeon).", "r²SCAN single point, 9 runs: from 16 s (10 atoms, 144 k-points, light settings) to 70 s (20 atoms, 72 k-points, spin-polarised, light settings) on 4 vCPUs (AMD EPYC), summing to 5.5 min.", "r²SCAN single point, 2 runs (20 atoms, 72 k-points, spin-polarised, light settings): 31 to 33 s each on 16 vCPUs (AMD EPYC).", "r²SCAN relaxation, 2 runs (10 atoms): 14 s (432 k-points, 3 steps) and 15 s (196 k-points, 6 steps) on 16 vCPUs (AMD EPYC).", "r²SCAN single point with band energies (10 atoms, 216 k-points, bands at 121 k-points): 14 s on 16 vCPUs (AMD EPYC).", "r²SCAN single point with density of states (10 atoms, 147 k-points, 1,176-point k-mesh for the density of states): 13 s on 16 vCPUs (AMD EPYC).", "r²SCAN+SOC single point with density of states (10 atoms, 147 k-points, 1,176-point k-mesh for the density of states): 48 s on 16 vCPUs (AMD EPYC).", "Together these used 67 vCPU-minutes."]}}